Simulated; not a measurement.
{"formula": "LiNb2O4", "space_group": "Pnnm", "property": "magnetic moments under pressure", "method": {"name": "r²SCAN, from cells of slightly less and more volume with the shape and atoms relaxed, at 0 K", "program": "dft", "known_error": "In our tests of r²SCAN on three strongly magnetic metals, the net moment's fall with pressure was within 12% of the measured one in two of them, but three times too small in YFe₂, and in 29 crystals whose d ln m/d ln V was 1 or more, another meta-GGA found no magnetic order in half, and typically differed by a factor of two in the rest."}, "notes": ["The remaining notes are on the crystal's structure and ground state.", "Without a U, r²SCAN can turn an insulating oxide or halide with moments into a metal.", "r²SCAN can give a metal moments that are too large, or that the real one lacks, and can choose the wrong order."], "caution": "Some of these results are doubtful; see the notes after them.", "values": {"log_moment_slope_with_log_volume": null, "hydrostatic_bulk_modulus_GPa": 86.6}, "structure": {"cell": {"a": 5.101, "b": 10.465, "c": 2.933}, "sites": [["Li", "2a", 0, 0, 0], ["Nb", "4g", 0.3546, 0.2434, 0], ["O", "4g", 0.3018, 0.8628, 0], ["O", "4g", 0.329, 0.6286, 0]], "relaxed_in": "r²SCAN", "starting_structure": "a calculated one from the Materials Project"}, "ground_state": {"method": "r²SCAN", "program": "dft", "energy_above_hull_meV_per_atom": 103, "magnetic_order": "ferromagnetic", "kind_of_order_is_decided_in_this_method": false}, "notes_on_the_results": {"notes": ["With 2% less and more volume (steps of 0.02 in ln V), and the shape and atoms relaxed, in the same magnetic order, the pressure changes by +1.83 and −1.63 GPa, which is a bulk modulus of 86.6 GPa. Each 1% of volume changes a by 0.12%, b by 0.72% and c by 0.16%.", "The moments are too weak for a slope, at 0.031 μB per atom. From the squeezed cell to the stretched one, the integral of the spin density's size is 0.046, 0.031 and 0.023 μB per atom.", "Its elastic constants didn't settle whether the structure is mechanically stable, and these results are for it with its symmetry kept.", "The remaining notes are on the crystal's structure and ground state.", "The magnetic order is undecided, since a rougher run with opposed spins, which are slight within the atomic spheres, ended near or below parallel spins and wasn't followed up."]}, "run_times": {"this_property": ["r²SCAN relaxation in a fixed cell, 9 runs (14 atoms, 560 k-points, spin-polarised): from 30 s (3 steps) to 68 s (6 steps) on 16 vCPUs (AMD EPYC), summing to 5.9 min."]}}